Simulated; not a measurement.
{"reaction": "Pt(CO)3(py) → Pt(CO)2(py) + CO", "what": "Loss of CO from tricarbonyl(pyridine)platinum as a neutral molecule, in the gas", "ligands": {"CO": "carbonyl", "py": "pyridine"}, "about": "Each species is calculated as one uncharged molecule in vacuum, in its lowest form found, whatever its form in a real solid, liquid or vapour. Molecules are chosen to fill series, and some have never been made.", "series": ["Loss of CO from Pt(CO)3Z (Z neutral) as a neutral molecule, in the gas"], "method": {"program": "The DFT code, in Gaussian basis sets, with all electrons and scalar relativity (X2C).", "structures": "Shapes, conformers and spins were searched with the learned potential OrbMol-v2. The lowest few of each spin were then relaxed in PBE0-D3(BJ), which also gave the harmonic vibrations. That used x2c-TZVPPall on C and H, and the energies' basis on other atoms.", "energies": "Single points on those structures, each with a search for lower electronic states, in x2c-TZVPPall (quadruple zeta from K on) with added diffuse functions, and with no counterpoise correction. Open shells are unrestricted, and so is a singlet where that lowers it. Each species has the spin that is lowest in ωB97M-V, which is the main method. ωB97M(2) is a double hybrid.", "CCSD(T)": "On restricted Hartree–Fock orbitals, in x2c-TZVPPall, plus MP2's change on going to x2c-QZVPPall with added diffuse functions. Hf to Hg instead have cc-pwCVTZ-PP and cc-pwCVQZ-PP, with core potentials. The valence is correlated, with any shells just under it, and the rest is frozen. It isn't extrapolated to a complete basis.", "thermal_terms": "An ideal gas at 1 bar, of rigid rotors with PBE0-D3(BJ)'s unscaled harmonic vibrations. The entropy of modes under about 100 cm⁻¹ is damped by Grimme's formula. Only one conformer counts, so entropies and free energies of floppy molecules are rough. All the methods share these terms, and the spin–orbit shift.", "charges_and_bond_orders": "Intrinsic charges and spin populations come from the DFT code's own form of intrinsic atomic orbitals, and bond orders are Wiberg–Mayer indices in similar orbitals.", "spin_orbit_coupling": "Its shift is that of self-consistent two-component PBE0, in a triple-zeta basis with spin–orbit core potentials on heavy atoms. A light degenerate radical has its first-order lowering instead, and a free F, Cl or Br atom has its hydride's shift plus that lowering (an atom's from the DFT code's built-in PBE atom)."}, "check_against_measurements": "This reaction counts as unchecked, as the check had too few cases like it. On 25 measured binding enthalpies of neutral ligands (mostly CO on transition metals, and amines and ethers on group 13), ωB97M-V is off by a mean of 13 kJ/mol (12%), and misses the marks that were set beforehand.", "check_of_the_search": "Of 139 random reactions that were searched again, with 2.5 times the effort and other random starts, 0 of 263 species and 2 of 32 saddles came out over 4 kJ/mol lower. The largest fall in a barrier was 41 kJ/mol (13%). The reaction enthalpies moved by a mean of 0.1 kJ/mol (0.04%). That leaves out 1 whose repeat hadn't ended.", "products_less_reactants": {"enthalpy_at_298_K_kJ_per_mol": {"ωB97M-V": 55.7, "PBE0-D3(BJ)": 72.3, "r²SCAN-D4": 81.3, "ωB97M(2)": 61.9, "CCSD(T)": 48.8}, "agreement": "The 5 values agree on its sign. They span 32 kJ/mol, or 58% of ωB97M-V's.", "its_parts_kJ_per_mol": {"ωB97M-V electronic energy": 58.9, "spin–orbit shift": 1.5, "PBE0-D3(BJ) zero-point energy": -5.7, "heating to 298 K": 1.0}, "PBE0-D3(BJ)_entropy_at_298_K_J_per_mol_K": 143, "ωB97M-V_Gibbs_energy_at_1_bar_kJ_per_mol": {"298 K": 13, "500 K": -18, "700 K": -49}, "D3(BJ)_dispersion's_part_of_PBE0's_value_kJ_per_mol": 8.6}, "the_broken_bond_in_PBE0-D3(BJ)": {"ligand": "CO", "distances_Å": {"Pt–C": 1.915}, "bond_order": 0.81, "relaxed_force_constant_N_per_m": 247, "ligand's_intrinsic_charge_e": -0.25, "ligand's_Bader_charge_e": -0.14, "electronic_energy_to_part_the_unrelaxed_fragments_kJ_per_mol": 187, "their_relaxation_afterwards_kJ_per_mol": {"the rest": -110, "the ligand": -2}}, "ceilings_on_the_rate": {"method": "A rough ceiling, as no path was searched: the equilibrium constant, times the rate at which the two products would rejoin if every collision of hard spheres 5 Å across did so, and at most kT/h. A barrier to rejoining, a change of spin or the need to line up makes the real rate lower, perhaps by powers of ten. It's the forward rate alone, in the high-pressure limit, so a small molecule at a reactor's pressure can be far slower, and a surface far faster. The rates aren't checked against measurements, and an error of 10 kJ/mol changes one 8-fold at 300 °C. The methods share their entropies, whose error can be tenfold too, and isn't in the spread.", "200 °C": {"log10_of_the_rate_per_s": {"ωB97M-V": 11.4, "PBE0-D3(BJ)": 9.6, "r²SCAN-D4": 8.6, "ωB97M(2)": 10.7, "CCSD(T)": 12.1}, "spread_across_methods_in_powers_of_ten": 3.6, "in_ωB97M-V": {"set_by": "the products' parting", "ΔH_kJ_per_mol": 54, "log10_of_the_prefactor_of_exp(−ΔH/RT)_per_s": 17.4}}, "300 °C": {"log10_of_the_rate_per_s": {"ωB97M-V": 12.5, "PBE0-D3(BJ)": 11.0, "r²SCAN-D4": 10.2, "ωB97M(2)": 11.9, "CCSD(T)": 13.1}, "spread_across_methods_in_powers_of_ten": 2.9, "at the cap that kT/h sets": ["CCSD(T)"], "in_ωB97M-V": {"set_by": "the products' parting", "ΔH_kJ_per_mol": 53, "log10_of_the_prefactor_of_exp(−ΔH/RT)_per_s": 17.3}}, "400 °C": {"log10_of_the_rate_per_s": {"ωB97M-V": 13.1, "PBE0-D3(BJ)": 12.0, "r²SCAN-D4": 11.3, "ωB97M(2)": 12.8, "CCSD(T)": 13.1}, "spread_across_methods_in_powers_of_ten": 1.9, "at the cap that kT/h sets": ["ωB97M-V", "CCSD(T)"]}}, "species": [{"species": "Pt(CO)3(py)", "name": "tricarbonyl(pyridine)platinum", "formula": "C8H5NO3Pt", "spin": "singlet", "starts_relaxed": {"by the learned potential": 24, "by DFT, until clearly higher": 1}, "in_PBE0-D3(BJ)": {"bonds_to_the_centre": [{"ligand": "CO", "count": 3, "distances_Å": {"Pt–C": 1.911}, "bond_order": 0.81, "relaxed_force_constant_N_per_m": 252, "ligand's_intrinsic_charge_e": -0.26}, {"ligand": "py", "count": 1, "distances_Å": {"Pt–N": 2.458}, "bond_order": 0.11, "relaxed_force_constant_N_per_m": 22, "ligand's_intrinsic_charge_e": 0.08}], "angles_degrees": {"C–Pt–C": [115, 116, 117], "C–Pt–N": [101, 103]}, "centre's_charge_e": {"intrinsic": 0.68, "Bader": 0.33}, "dipole_moment_D": 6.18, "highest_filled_level_eV": -6.77, "orbital_gap_eV": 5.09, "zero_point_energy_kJ_per_mol": 298.9, "entropy_at_298_K_J_per_mol_K": 513, "strongest_harmonic_infrared_bands_[cm⁻¹,km/mol]": [[401, 111], [719, 50], [1663, 29], [2098, 2525], [2157, 229]], "atoms_Å": "Pt 0.000 0.000 0.000; C 1.757 0.240 -0.713; O 2.763 0.450 -1.208; C -1.220 -0.955 -1.123; O -1.945 -1.443 -1.855; C -0.708 1.476 0.995; O -1.135 2.406 1.496; C 1.578 -1.967 2.209; C 1.806 -2.876 3.228; C 0.718 -3.461 3.853; C -0.555 -3.112 3.434; C -0.688 -2.193 2.408; N 0.356 -1.630 1.804; H 2.403 -1.487 1.696; H 2.821 -3.115 3.519; H 0.860 -4.176 4.654; H -1.437 -3.541 3.892; H -1.665 -1.892 2.050"}}, {"species": "Pt(CO)2(py)", "name": "dicarbonyl(pyridine)platinum", "formula": "C7H5NO2Pt", "spin": "singlet", "starts_relaxed": {"by the learned potential": 24, "by DFT, until clearly higher": 2}, "in_PBE0-D3(BJ)": {"bonds_to_the_centre": [{"ligand": "CO", "count": 2, "distances_Å": {"Pt–C": 1.871}, "bond_order": 0.97, "relaxed_force_constant_N_per_m": 291, "ligand's_intrinsic_charge_e": -0.23}, {"ligand": "py", "count": 1, "distances_Å": {"Pt–N": 2.247}, "bond_order": 0.2, "relaxed_force_constant_N_per_m": 69, "ligand's_intrinsic_charge_e": 0.1}], "angles_degrees": {"C–Pt–C": [130], "C–Pt–N": [115]}, "centre's_charge_e": {"intrinsic": 0.36, "Bader": 0.24}, "dipole_moment_D": 7.26, "highest_filled_level_eV": -6.46, "orbital_gap_eV": 4.58, "zero_point_energy_kJ_per_mol": 279.9, "entropy_at_298_K_J_per_mol_K": 458, "strongest_harmonic_infrared_bands_[cm⁻¹,km/mol]": [[480, 29], [716, 49], [1492, 30], [2076, 1634], [2128, 585]], "atoms_Å": "Pt 0.000 0.000 0.000; C 1.234 0.853 -1.118; O 2.067 1.389 -1.690; C 0.072 -0.344 1.837; O 0.239 -0.493 2.959; C -2.767 0.127 -1.495; C -3.913 -0.283 -2.149; C -4.122 -1.638 -2.346; C -3.172 -2.530 -1.876; C -2.056 -2.036 -1.228; N -1.852 -0.731 -1.040; H -2.560 1.176 -1.326; H -4.624 0.454 -2.499; H -5.008 -1.993 -2.857; H -3.289 -3.598 -2.003; H -1.292 -2.697 -0.839"}}, {"species": "CO", "name": "carbon monoxide", "formula": "CO", "smiles": "[C-]#[O+]", "spin": "singlet"}], "run_times": ["search over shapes, conformers and spins, with the learned potential OrbMol-v2, 3 runs (2 to 18 atoms): 11 to 88 s each on 4 vCPUs (AMD EPYC, Intel Xeon).", "PBE0-D3(BJ) relaxations and vibrations, in the DFT code, 2 runs (16 to 18 atoms): 441 to 1,010 s each on 8 vCPUs (AMD EPYC, Intel Xeon).", "single points in four functionals, with PBE0's charges and bond orders, in the DFT code, 2 runs (16 to 18 atoms): 173 to 253 s each on 8 vCPUs (AMD EPYC).", "PBE0-D3(BJ) relaxations and vibrations, in the DFT code (2 atoms): 6 s on 4 vCPUs (AMD EPYC).", "single points in four functionals, with PBE0's charges and bond orders, in the DFT code (2 atoms): 9 s on 4 vCPUs (AMD EPYC).", "PBE0 single points without and with spin–orbit coupling, in the DFT code, 2 runs (16 to 18 atoms): 21 to 31 s each on 8 vCPUs (AMD EPYC).", "CCSD(T) in a triple-zeta basis, and MP2 in a quadruple-zeta one, in the DFT code (18 atoms): 36 s on one H200.", "CCSD(T) in a triple-zeta basis, and MP2 in a quadruple-zeta one, in the DFT code (16 atoms): 634 s on 32 vCPUs (AMD EPYC).", "PBE0 single points without and with spin–orbit coupling, in the DFT code (2 atoms): 3 s on 4 vCPUs (AMD EPYC).", "CCSD(T) in a triple-zeta basis, and MP2 in a quadruple-zeta one, in the DFT code (2 atoms): 3 s on 4 vCPUs (AMD EPYC).", "PBE0-D3(BJ) single points of the two unrelaxed fragments, in the DFT code (16 atoms): 32 s on 8 vCPUs (AMD EPYC)."]}